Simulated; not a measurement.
{"formula": "C8H9CuF8N4Sb", "space_group": "P4/nmm", "property": "magnetic ground state among collinear orders", "method": {"name": "r²SCAN+rVV10", "program": "dft", "known_error": "On insulators without a U in our tests, it told rightly whether a magnet has a net moment or is an antiferromagnet in 124 of 135, missed measured ordered moments by 0.4 μB on average, and gave an order to 9 of 22 that really have none. Its competing phases and elements may have used any of our builds. Put on one zero, their energies agreed within 0.13 meV per atom in nine of ten, but about one magnetic run in fifty ended in another state."}, "notes": ["The moments are spins alone, and a site's is that within a sphere whose radius is about 0.4 of its atom's shortest bond.", "The values with spin–orbit coupling rest on a further run, with no atom moved and the spins started along c. All the others leave it out.", "Without a U, the gap in r²SCAN+rVV10 of a compound with moments on an open d shell can be several times too narrow."], "caution": "Some of these results are doubtful; see the notes after them.", "structure": {"origin_choice": 2, "cell": {"a": 9.603, "c": 6.79}, "sites": [["Cu", "2a", 0.75, 0.25, 0], ["Sb", "2c", 0.25, 0.25, 0.4369], ["C", "16k", 0.0326, 0.5694, 0.1649], ["N", "8g", 0.1013, 0.8987, 0], ["H", "2b", 0.75, 0.25, 0.5], ["H", "16k", 0.0607, 0.6248, 0.2976], ["F", "2c", 0.25, 0.25, 0.1586], ["F", "2c", 0.25, 0.25, 0.7157], ["F", "4f", 0.75, 0.25, 0.3333], ["F", "8i", 0.25, 0.0523, 0.4391]], "relaxed_in": "r²SCAN+rVV10", "starting_structure": "a measured one from the Crystallography Open Database"}, "values": {"magnetic_order": "antiferromagnetic", "kind_of_order_is_decided_in_this_method": true, "net_moment_μB_per_formula_unit": 0.0, "site_moments_μB": {"Cu": [0.64, -0.64], "N": [0.06, -0.06]}, "with_spin_orbit": {"sizes_of_spin_moments_μB": {"Cu": 0.64}}, "without_it_on_the_same_k_points": {"sizes_of_spin_moments_μB": {"Cu": 0.64}}, "list_of_orders": [{"order": "spins opposed in all of the Cu–Cu pairs at 6.79 Å", "energy_meV_per_magnetic_atom": -6.4}, {"order": "the ground state's order (spins opposed in 2/3 of the Cu–Cu pairs at 6.79 Å)", "energy_meV_per_magnetic_atom": -6.4}, {"order": "spins opposed in 1/3 of the Cu–Cu pairs at 6.79 Å", "energy_meV_per_magnetic_atom": -3.2}, {"order": "parallel spins", "energy_meV_per_magnetic_atom": 0}]}, "ground_state": {"method": "r²SCAN+rVV10", "program": "dft", "energy_above_hull_meV_per_atom": 200}, "notes_on_the_results": {"notes": ["By their coarse meshes of k-points, the list's energies can be several meV off.", "Spins are opposed in 2/3 of the Cu–Cu pairs at 6.79 Å and in 2/3 at 9.60 Å. The spins form alternating (100) layers, 4.8 Å apart. With its spins parallel, the net moment is 1.00 μB per formula unit, which counts the spin outside the spheres too.", "This is the lowest state found from seven collinear starts. The list's distances and energies, per Cu, are from rougher runs with fewer k-points, on the structure relaxed from parallel spins. With the two compared states relaxed and with the full k-points, this state lies 6.4 meV per Cu below parallel spins. The list leaves out the state without moments, which lies at +421."]}}